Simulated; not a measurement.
{"formula": "HfTi4Bi4", "space_group": "I4/m", "property": "magnetic moments under pressure", "method": {"name": "r²SCAN, from cells of slightly less and more volume with the shape and atoms relaxed, at 0 K", "program": "dft", "known_error": "In our tests of r²SCAN on three strongly magnetic metals, the net moment's fall with pressure was within 12% of the measured one in two of them, but three times too small in YFe₂, and in 29 crystals whose d ln m/d ln V was 1 or more, another meta-GGA found no magnetic order in half, and typically differed by a factor of two in the rest."}, "notes": ["The values leave out spin–orbit coupling.", "The remaining notes are on the crystal's structure and ground state.", "r²SCAN can give a metal moments that are too large, or that the real one lacks, and can choose the wrong order."], "values": {"log_moment_slope_with_log_volume": 0.82, "hydrostatic_bulk_modulus_GPa": 54.3}, "structure": {"cell": {"a": 10.719, "c": 3.816}, "sites": [["Hf", "2a", 0, 0, 0], ["Ti", "8h", 0.3118, 0.381, 0], ["Bi", "8h", 0.0614, 0.283, 0]], "relaxed_in": "r²SCAN", "starting_structure": "a calculated one, made by putting other elements into a structure from the Materials Project or the Crystallography Open Database and relaxing it with the learned potential PET-OMat"}, "ground_state": {"method": "r²SCAN", "program": "dft", "energy_above_hull_meV_per_atom": 4, "magnetic_order": "ferromagnetic"}, "notes_on_the_results": {"notes": ["With 2% less and more volume (steps of 0.02 in ln V), and the shape and atoms relaxed, in the same magnetic order, the pressure changes by +1.15 and −1.03 GPa, which is a bulk modulus of 54.3 GPa. Each 1% of volume changes a by 0.31% and c by 0.38%.", "The integral of the spin density's size, which is 0.60 μB per atom, changes by −1.60% when squeezed and by +1.68% when stretched, so d ln m/d ln V is 0.82. The net moment changes by −0.063 and +0.068 μB per formula unit."]}, "run_times": {"this_property": ["r²SCAN relaxation in a fixed cell, 5 runs (9 atoms, 648 k-points, spin-polarised): from 19 s (2 steps) to 41 s (4 steps) on 16 vCPUs (AMD EPYC), summing to 2.5 min."]}}